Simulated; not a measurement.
{"formula": "YNi3ZnAl", "space_group": "P2/m", "property": "optical response and colour of a metal", "method": {"name": "r²SCAN", "program": "dft", "known_error": "In our tests on 21 metals, its reflectance near 633 nm missed the measured one by 4 percentage points in the median, but by 19 to 28 in copper, TiN and AuAl₂, and in an earlier test by 38 in VN."}, "notes": ["The spectrum is that of independent particles, without local fields or spin–orbit coupling. The free electrons' damping isn't calculated, but taken as 0.1 eV. The transitions between bands are smeared by 0.1 eV, and their lifetimes, which would smooth peaks and dips, are left out.", "A reflectance is a flat surface's at normal incidence, and the colour is that of its mirror reflection in daylight. They and ε are means over polarisations. The film is free-standing and has that mean ε, and the sunlight is AM1.5G. The sphere is far smaller than the wavelength, and a value for a range is a mean over photon energy.", "The lowest plasmon is taken as the first energy at which ε₁ rises through zero with an ε₂ under 2, or under 5 if that zero is sharp. The strongest peak of energy loss can lie far higher. Over 8 eV ε₁ often grazes zero, so the plasmon can be many eV wide, and another zero could have counted. Its energy hasn't been tested against measurement."], "structure": {"cell": {"a": 4.917, "b": 4.013, "c": 5.029, "beta": 118.62}, "sites": [["Y", "1a", 0, 0, 0], ["Ni", "1h", 0.5, 0.5, 0.5], ["Ni", "2m", 0.3265, 0, 0.6571], ["Zn", "1e", 0.5, 0.5, 0], ["Al", "1f", 0, 0.5, 0.5]], "relaxed_in": "r²SCAN", "starting_structure": "a calculated one, made by putting other elements into a structure from the Materials Project or the Crystallography Open Database and relaxing it with the learned potential PET-OMat"}, "values": {"unscreened_plasma_energy_of_free_electrons_eV": 4.88, "least_unscreened_plasma_energy_over_polarisations_eV": 4.42, "polarisation_of_plasmon_and_onset": "in the direction in which the crystal conducts best", "lowest_plasmon_eV": 14.41, "interband_onset_eV": null, "reflectance_percent": {"450 nm": 51, "550 nm": 59, "633 nm": 60, "650 nm": 60}, "permittivity_at_633_nm": {"ε1": -6.9, "ε2": 16}, "interband_ε2": {"0.5 eV": 80, "0.75 eV": 38, "1 eV": 28, "1.25 eV": 25, "1.5 eV": 20, "2 eV": 15, "3 eV": 8.2, "5 eV": 5.4}, "plasmonic_quality_−ε1/ε2_at_633_nm": 0.44, "colour_CIELAB": {"L*": 81, "a*": -2, "b*": 7, "C*": 7}, "sunlight_absorbed_by_an_opaque_piece_percent": 35, "daylight_through_a_10_nm_film_percent": 30, "width_of_hyperbolic_range_eV": 0.0, "absorption_of_a_small_sphere_in_water_um2_per_um3": {"400 to 700 nm": 23, "700 to 1350 nm": 5.4}, "mean_interband_ε2_from_800_to_2500_nm": 33}, "ground_state": {"method": "r²SCAN", "program": "dft", "energy_above_hull_meV_per_atom": 17, "magnetic_order": "none"}, "notes_on_the_results": {"notes": ["The free electrons' plasma energy is 4.88 eV (5.5 along b, 4.7 at 25° from a and 4.4 at 54° from c). The plasmon is given for light polarised in the direction in which the crystal conducts best. That polarisation's ε₁ first rises through zero at 5.47 eV, but with an ε₂ of 3.9 that is too damped to count as a plasmon. With such a loss a zero counts only if its width is under a fifth of its energy, and this one's width is 1.93 eV. The lowest zero that is sharp, or has little loss, is the plasmon at 14.41 eV.", "For light polarised in the direction in which the crystal conducts best, the ε₂ of the transitions between bands is already over 1 at 0.3 eV, the lowest energy that is looked at, so no onset is given. A clear window, in which it stays under 1 just above the plasmon, is looked for only where the plasmon lies under 5 eV.", "At 633 nm, by axis, ε is −12 + 16i at 29° from c, −7.0 + 17i along b and −1.8 + 15i at 58° from a. Depending on the polarisation, the reflectance runs from 52 to 68%, a contrast of 16 points.", "The absorption of a small sphere of it in water has no strong, clear peak between 0.5 and 5 eV, but rises to 87 μm² per μm³ by 5 eV. The sphere's plasmon needs ε₁ near −3.5 and a small ε₂.", "From 3.05 eV to 3.87 eV, ε₁ is negative for one polarisation and positive for another, and that is the widest of several such stretches. But to count as hyperbolic it has to be larger in size than ε₂ in both, and no such range is 0.05 eV wide. Within that stretch it comes nearest at 3.56 eV, where ε is −2.3 + 6.8i along b and 2.0 + 10i at 51° from c."]}, "run_times": {"this_property": ["r²SCAN single point with independent-particle optics (6 atoms, 720 k-points, 360-point k-mesh for the optics, 90 bands, k·p interpolation between the k-points): 83 s on 4 vCPUs (AMD EPYC)."]}}